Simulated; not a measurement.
{"material": "amorphous SiO₂/largely crystalline HfO₂ with an oxide layer of 75% Dy and 25% Nb", "family": "dipole layers between amorphous silica and largely crystalline hafnia", "design": {"dopant": "Dy", "codopant": "Nb", "share": 25}, "added_cations_1e14_per_cm2": {"Dy": 5.44, "Nb": 1.81}, "method": "Learned potentials made this structure. NEP89 quenched the two films, and PET-MAD relaxed them, and then, with every mass set to 25 u, melted the middle of the stack at 5000 K, held it at 3200 K for 4.5 ps, cooled it to 1400 K in 9 ps and then to 100 K, and relaxed it. r²SCAN in our DFT code at 500 eV (PAW, Γ point, dipole correction) then relaxed it for up to 12 steps, towards 0.12 eV/Å. Atoms tagged 0 stayed where the potentials put them, and those tagged 2 moved as one body. The undoped stacks' and crystalline oxides' values were calculated beforehand in our DFT code, with the same PAW files. A threshold shift is the vacuum step of a blank, which is the same stack with a layer of HfO₂, less this stack's. The learned potential is poor for open 4f shells, so it melted Y in place of Dy, and only the DFT relaxation tells the two apart. There Dy is trivalent, with its 4f electrons held in the core, so their levels are left out of the gap.", "check_against_measurements": "This method missed its check: for six elements, differences between mean shifts were 0.32 V off, where 0.25 was allowed and predicting no change gives 0.44. That supports a large change's direction, and not its size. The other quantities are unchecked. Measured with Dy alone, in other stacks: about −0.25 V from a 1 nm cap, of which an unknown share reached the interface (Van Elshocht et al., Journal of Vacuum Science and Technology B 27, 209, 2009). No measured shift was compared for Nb.", "limits": "There is no silicon channel, gate metal or fixed charge, and the layer was put at the interface by hand. The potentials have no explicit long-range electrostatics. PET-MAD's energies favour large dipoles more than r²SCAN's do, so it probably exaggerates differences between layers. The slab's free faces can set its gap. The melt's height is fixed by an assumed volume for each oxide, which the added thickness mostly repeats.", "note": "This is one small glass. Its step scatters from glass to glass by 0.6 to 1.2 V, depending on the layer, so only the mean of many is a prediction. A state's shares are as our DFT code divides it among the atoms, and another division would give other shares.", "caution": "Some of these results are doubtful; see the notes after them.", "zero_of_the_shifts": "The blank only adds HfO₂ to HfO₂, which should shift nothing, yet its vacuum step lies 0.26 ± 0.05 V from that of the stack with no layer, for an unknown cause. So the zero of these shifts is unsure by about that much, and those from the blank were mostly more negative than the measured ones.", "threshold_shift_of_all_cells_V": {"mean": -0.32, "standard_error": 0.066, "cells": 128, "mean_from_the_stack_with_no_layer": -0.056}, "r2SCAN": {"vacuum_step_hafnia_less_silica_eV": -1.877, "slab_gap_eV": 2.893, "highest_filled_state_shares": {"Si": 0.02, "O": 0.96, "Hf": 0.0, "Nb": 0.0, "Dy": 0.02}, "lowest_empty_state_shares": {"Si": 0.0, "O": 0.36, "Hf": 0.08, "Nb": 0.55, "Dy": 0.01}, "threshold_shift_V": -0.055, "largest_force_left_eV_per_angstrom": 0.103, "dopants": {"Dy": {"effective_coordination_number": 4.86, "oxygen_bond_angstrom": 2.221, "share_of_its_oxygens_on_Si": 0.54, "share_of_its_oxygens_on_Hf": 0.42}, "Nb": {"effective_coordination_number": 4.15, "oxygen_bond_angstrom": 1.9, "share_of_its_oxygens_on_Si": 0.11, "share_of_its_oxygens_on_Hf": 0.67}}, "Si_O_Si_bridges": 39, "oxygens_on_one_Si": 18, "O_O_bonds": 0}, "structure_from_the_learned_potentials": {"cell_angstrom": [10.5, 10.5, 29.0], "elements": "Si O O O O Si Si O O O Si O Si O O Si Si O Si Si O O O O O O O Si O O Si O O O O O O O Si O Si Si O O Si O Si O O O O Si O O O O Si O O O Si O O Si O O Si O O Si Si Si O Hf Hf O O O O O O O O Hf O Hf O O O O O Hf O Hf O Hf O O O O O Hf Hf O O Hf Hf O O O O O Hf Hf O O O O Hf Hf O O O O Hf Hf O O O O Hf Hf O O Hf Hf O Hf Hf O O O Hf O O O Nb O Dy O Nb O O O O O O O Dy Dy Dy Dy O O O Dy", "tags": "0000010110110111001010101011001011000011011001010110110111100001101001002212221211111122212121211221211122121112221111221221121112222221122122111111111111111111111111", "positions_angstrom": [[2.89, 8.423, 5.632], [7.888, 6.806, 5.98], [8.286, 2.009, 6.958], [9.665, 8.575, 5.484], [4.387, 8.602, 5.056], [3.707, 3.898, 14.423], [6.776, 9.222, 8.513], [3.807, 2.887, 9.936], [0.074, 2.954, 15.01], [8.072, 8.752, 7.649], [2.224, 0.952, 14.544], [10.238, 6.298, 10.387], [1.938, 3.24, 6.699], [7.201, 10.484, 9.377], [7.329, 1.783, 14.352], [9.406, 5.112, 9.632], [1.843, 8.073, 8.173], [3.144, 2.26, 6.219], [7.054, 0.173, 14.137], [1.388, 6.0, 6.173], [5.26, 3.549, 14.502], [4.971, 0.527, 5.466], [0.104, 8.527, 11.872], [1.742, 9.541, 5.274], [0.674, 4.738, 13.178], [8.966, 5.626, 8.168], [8.028, 4.666, 10.391], [10.35, 4.534, 14.579], [0.643, 9.047, 7.632], [0.4, 2.81, 6.394], [10.325, 2.092, 9.887], [2.182, 4.626, 5.936], [5.616, 5.449, 10.093], [3.084, 4.744, 15.655], [7.006, 9.18, 5.221], [5.868, 2.868, 5.911], [1.496, 6.551, 7.705], [10.315, 5.756, 5.876], [0.82, 7.398, 10.962], [6.362, 7.951, 9.446], [8.16, 8.385, 6.055], [4.93, 1.804, 9.592], [4.806, 0.507, 10.521], [10.125, 0.452, 6.004], [8.85, 5.644, 6.544], [1.38, 1.986, 10.39], [0.329, 9.528, 6.094], [1.869, 6.697, 11.991], [4.987, 1.571, 7.97], [10.162, 3.694, 9.526], [4.551, 7.716, 11.314], [9.874, 1.693, 6.976], [9.288, 1.612, 10.976], [2.738, 2.521, 14.542], [2.157, 7.042, 5.196], [6.981, 6.938, 11.852], [5.862, 7.017, 10.692], [1.978, 4.488, 10.798], [9.855, 10.113, 15.99], [5.635, 9.435, 7.386], [4.702, 1.822, 6.378], [6.578, 3.609, 8.272], [3.113, 8.473, 7.249], [1.98, 5.114, 12.278], [0.722, 0.626, 13.91], [1.97, 3.516, 8.284], [2.263, 3.237, 9.839], [10.328, 1.296, 8.46], [8.047, 4.34, 6.08], [6.595, 4.198, 9.788], [7.188, 3.207, 6.802], [5.518, 9.542, 5.773], [3.523, 2.03, 22.116], [0.022, 0.559, 23.509], [8.224, 8.518, 16.27], [7.019, 2.029, 22.121], [5.268, 4.517, 23.886], [5.274, 6.958, 23.937], [1.778, 8.304, 20.221], [5.275, 9.766, 23.882], [6.359, 8.386, 17.601], [8.777, 4.682, 14.34], [8.873, 8.313, 20.349], [3.546, 2.157, 19.642], [3.857, 9.338, 17.709], [10.411, 7.413, 19.356], [0.02, 4.557, 21.929], [0.017, 7.281, 22.124], [0.028, 9.808, 21.925], [8.739, 3.037, 20.246], [1.775, 9.764, 23.88], [5.575, 10.438, 17.556], [3.52, 4.558, 21.93], [3.459, 9.365, 19.642], [0.021, 2.032, 22.123], [7.083, 8.071, 19.477], [2.183, 0.518, 19.031], [3.521, 7.278, 22.126], [8.769, 4.517, 23.884], [6.127, 10.292, 12.9], [7.025, 7.277, 22.118], [9.416, 1.331, 14.932], [8.601, 1.757, 18.498], [10.457, 2.982, 18.171], [1.775, 1.705, 23.932], [3.524, 0.559, 23.507], [6.505, 3.034, 16.058], [8.767, 6.961, 23.944], [3.79, 6.509, 17.976], [6.396, 6.212, 19.212], [4.746, 0.589, 19.381], [3.527, 9.803, 21.926], [7.021, 5.811, 23.513], [8.769, 3.147, 22.411], [1.17, 5.742, 19.173], [7.044, 7.029, 15.652], [4.355, 7.158, 15.457], [1.029, 8.416, 17.731], [7.02, 0.561, 23.512], [8.77, 8.397, 22.409], [1.883, 3.298, 20.353], [1.768, 4.513, 23.885], [8.775, 9.77, 23.877], [7.357, 0.134, 18.523], [0.052, 9.087, 13.788], [1.77, 8.394, 22.408], [3.234, 3.428, 18.218], [7.135, 3.225, 18.226], [6.808, 9.966, 15.58], [5.269, 1.71, 23.939], [5.27, 3.149, 22.411], [5.274, 8.395, 22.41], [1.765, 6.956, 23.938], [7.022, 9.807, 21.928], [0.016, 5.809, 23.514], [7.142, 4.468, 19.761], [9.066, 5.586, 19.641], [1.772, 3.147, 22.409], [3.518, 5.809, 23.516], [1.484, 8.265, 14.714], [8.769, 1.71, 23.938], [7.022, 4.555, 21.93], [0.022, 4.154, 19.77], [5.226, 8.469, 20.236], [8.613, 10.397, 13.579], [3.33, 4.656, 13.033], [1.0, 10.279, 17.623], [5.115, 3.492, 20.232], [7.351, 0.854, 11.209], [8.421, 2.023, 16.527], [5.385, 6.652, 16.835], [5.903, 4.891, 16.67], [1.831, 0.911, 16.21], [10.07, 0.262, 18.58], [1.753, 8.094, 9.789], [9.131, 7.878, 14.546], [6.206, 2.665, 10.404], [5.304, 1.65, 16.646], [1.66, 3.349, 16.639], [4.189, 9.636, 12.073], [3.341, 5.247, 19.656], [7.717, 6.409, 13.716], [3.26, 10.498, 13.844], [8.941, 7.768, 17.946], [0.546, 5.309, 15.834], [2.242, 6.87, 16.128]]}, "structure_after_r2SCAN": {"cell_angstrom": [10.5, 10.5, 29.0], "elements": "Si O O O O Si Si O O O Si O Si O O Si Si O Si Si O O O O O O O Si O O Si O O O O O O O Si O Si Si O O Si O Si O O O O Si O O O O Si O O O Si O O Si O O Si O O Si Si Si O Hf Hf O O O O O O O O Hf O Hf O O O O O Hf O Hf O Hf O O O O O Hf Hf O O Hf Hf O O O O O Hf Hf O O O O Hf Hf O O O O Hf Hf O O O O Hf Hf O O Hf Hf O Hf Hf O O O Hf O O O Nb O Dy O Nb O O O O O O O Dy Dy Dy Dy O O O Dy", "tags": "0000010110110111001010101011001011000011011001010110110111100001101001002212221211111122212121211221211122121112221111221221121112222221122122111111111111111111111111", "positions_angstrom": [[2.89, 8.423, 5.632], [7.888, 6.806, 5.98], [8.286, 2.009, 6.958], [9.665, 8.575, 5.484], [4.387, 8.602, 5.056], [3.712, 3.728, 14.294], [6.776, 9.222, 8.513], [3.804, 2.875, 9.954], [0.094, 2.739, 14.846], [8.072, 8.752, 7.649], [2.237, 0.784, 14.4], [10.234, 6.26, 10.38], [1.938, 3.24, 6.699], [7.208, 10.498, 9.35], [7.347, 1.572, 14.12], [9.394, 5.09, 9.621], [1.843, 8.073, 8.173], [3.144, 2.26, 6.219], [7.073, -0.053, 13.953], [1.388, 6.0, 6.173], [5.265, 3.361, 14.318], [4.971, 0.527, 5.466], [0.121, 8.505, 11.779], [1.742, 9.541, 5.274], [0.601, 4.642, 13.08], [8.966, 5.626, 8.168], [8.016, 4.658, 10.404], [10.316, 4.322, 14.484], [0.643, 9.047, 7.632], [0.4, 2.81, 6.394], [10.317, 2.078, 9.89], [2.182, 4.626, 5.936], [5.595, 5.423, 10.03], [3.113, 4.526, 15.568], [7.006, 9.18, 5.221], [5.868, 2.868, 5.911], [1.496, 6.551, 7.705], [10.315, 5.756, 5.876], [0.834, 7.352, 10.922], [6.333, 7.952, 9.419], [8.16, 8.385, 6.055], [4.924, 1.804, 9.58], [4.798, 0.488, 10.47], [10.125, 0.452, 6.004], [8.85, 5.644, 6.544], [1.372, 1.982, 10.394], [0.329, 9.528, 6.094], [1.832, 6.648, 12.003], [4.987, 1.571, 7.97], [10.133, 3.67, 9.508], [4.473, 7.612, 11.22], [9.874, 1.693, 6.976], [9.283, 1.615, 10.995], [2.74, 2.353, 14.379], [2.157, 7.042, 5.196], [6.933, 6.91, 11.779], [5.819, 6.984, 10.626], [1.954, 4.495, 10.734], [9.889, 9.859, 15.754], [5.635, 9.435, 7.386], [4.702, 1.822, 6.378], [6.578, 3.609, 8.272], [3.113, 8.473, 7.249], [1.937, 5.054, 12.231], [0.757, 0.441, 13.74], [1.97, 3.516, 8.284], [2.26, 3.218, 9.826], [10.328, 1.296, 8.46], [8.047, 4.34, 6.08], [6.589, 4.182, 9.78], [7.188, 3.207, 6.802], [5.518, 9.542, 5.773], [3.567, 1.682, 21.845], [0.066, 0.212, 23.238], [8.237, 8.26, 16.04], [7.062, 1.681, 21.85], [5.312, 4.169, 23.615], [5.317, 6.61, 23.666], [1.825, 7.906, 19.97], [5.318, 9.418, 23.611], [6.384, 8.146, 17.34], [8.723, 4.393, 14.295], [8.942, 7.989, 20.092], [3.598, 1.825, 19.406], [3.876, 9.069, 17.398], [10.438, 7.066, 19.084], [0.063, 4.21, 21.658], [0.061, 6.933, 21.853], [0.072, 9.461, 21.654], [8.771, 2.741, 19.999], [1.819, 9.416, 23.609], [5.576, 10.172, 17.281], [3.564, 4.21, 21.66], [3.482, 8.985, 19.338], [0.064, 1.684, 21.852], [7.141, 7.986, 19.226], [2.202, 0.174, 18.806], [3.565, 6.931, 21.855], [8.812, 4.169, 23.614], [6.119, 10.099, 12.736], [7.069, 6.929, 21.847], [9.433, 1.128, 14.711], [8.599, 1.456, 18.292], [10.451, 2.638, 17.936], [1.819, 1.357, 23.662], [3.567, 0.211, 23.236], [6.551, 2.82, 15.838], [8.811, 6.614, 23.673], [3.856, 6.328, 17.854], [6.554, 6.036, 18.952], [4.768, 0.25, 19.119], [3.571, 9.456, 21.655], [7.065, 5.463, 23.242], [8.813, 2.799, 22.14], [1.23, 5.366, 18.826], [7.032, 6.805, 15.392], [4.351, 6.891, 15.3], [1.061, 8.146, 17.53], [7.064, 0.214, 23.241], [8.814, 8.049, 22.138], [1.911, 2.951, 20.088], [1.812, 4.166, 23.614], [8.819, 9.422, 23.606], [7.362, -0.239, 18.357], [0.108, 8.896, 13.724], [1.814, 8.047, 22.138], [3.293, 3.119, 18.0], [7.198, 2.982, 17.994], [6.832, 9.746, 15.393], [5.312, 1.362, 23.668], [5.314, 2.801, 22.14], [5.318, 8.047, 22.139], [1.808, 6.608, 23.668], [7.065, 9.459, 21.657], [0.06, 5.462, 23.243], [7.222, 4.269, 19.491], [9.155, 5.277, 19.379], [1.815, 2.799, 22.138], [3.562, 5.461, 23.245], [1.544, 8.106, 14.662], [8.813, 1.362, 23.667], [7.066, 4.207, 21.659], [0.076, 3.817, 19.514], [5.248, 8.166, 19.981], [8.625, 10.157, 13.411], [3.285, 4.56, 12.965], [0.997, 10.011, 17.395], [5.157, 3.173, 19.974], [7.341, 0.846, 11.188], [8.417, 1.684, 16.328], [5.422, 6.416, 16.65], [5.95, 4.657, 16.504], [1.831, 0.734, 16.048], [10.065, -0.036, 18.362], [1.794, 8.063, 9.786], [9.192, 7.6, 14.364], [6.199, 2.658, 10.403], [5.362, 1.43, 16.438], [1.674, 3.118, 16.473], [4.158, 9.55, 11.929], [3.39, 4.902, 19.407], [7.783, 6.167, 13.508], [3.3, 10.324, 13.758], [8.971, 7.508, 17.695], [0.542, 5.079, 15.728], [2.267, 6.64, 16.03]]}, "notes_on_the_results": {"known_limit": "Where our DFT code holds a lanthanide's 4f shell in the core, it uses pslibrary's PAW files with an added f projector. That projector was set by agreement with VASP, so a repeat in VASP isn't wholly independent. "}, "run_times": ["melt and quench of 2 cells with the learned potential PET-MAD, 64 runs (166 atoms): 2,020 to 5,031 s each on 4 vCPUs (AMD EPYC, Intel Xeon).", "r²SCAN relaxation in our DFT code, 128 runs (166 atoms): 117 to 952 s each on 16 vCPUs (AMD EPYC, Intel Xeon).", "HSE06 single point in our DFT code, 4 runs (166 atoms): 514 to 1,185 s each on 16 vCPUs (AMD EPYC, Intel Xeon)."]}